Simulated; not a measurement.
{"series": "abstraction by a radical, as the crystal changes (reaction: NH₂(g) + H* → NH₃(g); face: (001)-2×1; cover of the other sites: H)", "what_changes": "the crystal", "about": "These values are gathered from the members' own records, and the series may have further members that aren't given here. A pair of members is compared in the methods that have both. The methods disagree on it if two put it in opposite orders, each by more than any stated margin, and it's otherwise too close to tell if one is within that margin. Signs are counted likewise. A percentage is null where the mean size is within the margin. Agreement between methods doesn't show that they're right.", "quantities": [{"quantity": "the barrier from the lowest earlier minimum on the surface to the saddle, in eV", "methods_and_checks": [{"for": ["3C-SiC, at a surface Si atom"], "about": "Plane-wave PAW DFT on slabs in the DFT code, with no zero-point terms. A learned potential proposed the structures, r²SCAN+rVV10 converged them, and any other method is a single point on those. This sort of step missed our check against measurements. Against 3 measured activation energies for an H atom to take hydrogen from silicon or diamond, with zero-point terms added and the lowest of our mechanisms for each, r²SCAN+rVV10 was off by 0.15 eV on average (131% of their mean size), and too low in each. Most of that error is diamond's, as silicon has almost no barrier. RPBE has no dispersion term, so can put a state that dispersion binds, as it does a large adsorbed molecule, far too high. The methods' agreement is therefore also counted without it."}, {"for": ["diamond, at a surface C atom"], "about": "Plane-wave PAW DFT on slabs in the DFT code, with no zero-point terms. A learned potential proposed the structures, r²SCAN+rVV10 converged them, and any other method is a single point on those. This sort of step missed our check against measurements. Against 3 measured activation energies for an H atom to take hydrogen from silicon or diamond, with zero-point terms added and the lowest of our mechanisms for each, r²SCAN+rVV10 was off by 0.15 eV on average (131% of their mean size), and too low in each. Most of that error is diamond's, as silicon has almost no barrier. RPBE has no dispersion term, so can put a state that dispersion binds, as it does a large adsorbed molecule, far too high. The methods' agreement is therefore also counted without it. A value “on a cluster” is a hybrid's on the slab, corrected to the named method on a cluster that is cut from it, and so isn't independent of that hybrid's."}], "members": [{"member": "3C-SiC, at a surface Si atom", "note": "Its own record lists a doubt. The program warned of one of its states in HSE06-D3(BJ).", "r²SCAN+rVV10": 1.79, "HSE06-D3(BJ)": 1.87, "rev-vdW-DF2": 1.76, "RPBE": 1.28}, {"member": "diamond, at a surface C atom", "r²SCAN+rVV10": 0.17, "CCSD(T) on a cluster": 0.43, "HSE06-D3(BJ)": 0.24, "rev-vdW-DF2": 0.06, "RPBE": 0.2, "ωB97M-V on a cluster": 0.41}], "agreement": {"margin": 0.03, "all methods but RPBE and CCSD(T) on a cluster and ωB97M-V on a cluster": {"on_each_member's_sign": {"agree": 2, "disagree": 0}, "on_each_pair's_order": {"agree": 1, "disagree": 0}}, "all methods": {"on_each_member's_sign": {"agree": 2, "disagree": 0}, "on_each_pair's_order": {"agree": 1, "disagree": 0}}, "HSE06-D3(BJ) against r²SCAN+rVV10": {"on_each_member's_sign": {"agree": 2, "disagree": 0}, "on_each_pair's_order": {"agree": 1, "disagree": 0}, "mean_difference": 0.075, "mean_absolute_difference_as_percent_of_the_mean_size": 7.7, "mean_absolute_difference_in_changes_between_members_as_percent_of_their_mean_size": 0.6}, "rev-vdW-DF2 against r²SCAN+rVV10": {"on_each_member's_sign": {"agree": 2, "disagree": 0}, "on_each_pair's_order": {"agree": 1, "disagree": 0}, "mean_difference": -0.07, "mean_absolute_difference_as_percent_of_the_mean_size": 7.1, "mean_absolute_difference_in_changes_between_members_as_percent_of_their_mean_size": 4.9}, "RPBE against r²SCAN+rVV10": {"on_each_member's_sign": {"agree": 2, "disagree": 0}, "on_each_pair's_order": {"agree": 1, "disagree": 0}, "mean_difference": -0.24, "mean_absolute_difference_as_percent_of_the_mean_size": 27.6, "mean_absolute_difference_in_changes_between_members_as_percent_of_their_mean_size": 33.3}}}, {"quantity": "the largest rise on the whole way from the reactants to the products, any desorption included, in eV", "methods_and_checks": [{"for": ["3C-SiC, at a surface Si atom"], "about": "Plane-wave PAW DFT on slabs in the DFT code, with no zero-point terms. A learned potential proposed the structures, r²SCAN+rVV10 converged them, and any other method is a single point on those. This sort of step missed our check against measurements. Against 3 measured activation energies for an H atom to take hydrogen from silicon or diamond, with zero-point terms added and the lowest of our mechanisms for each, r²SCAN+rVV10 was off by 0.15 eV on average (131% of their mean size), and too low in each. Most of that error is diamond's, as silicon has almost no barrier. RPBE has no dispersion term, so can put a state that dispersion binds, as it does a large adsorbed molecule, far too high. The methods' agreement is therefore also counted without it."}, {"for": ["diamond, at a surface C atom"], "about": "Plane-wave PAW DFT on slabs in the DFT code, with no zero-point terms. A learned potential proposed the structures, r²SCAN+rVV10 converged them, and any other method is a single point on those. This sort of step missed our check against measurements. Against 3 measured activation energies for an H atom to take hydrogen from silicon or diamond, with zero-point terms added and the lowest of our mechanisms for each, r²SCAN+rVV10 was off by 0.15 eV on average (131% of their mean size), and too low in each. Most of that error is diamond's, as silicon has almost no barrier. RPBE has no dispersion term, so can put a state that dispersion binds, as it does a large adsorbed molecule, far too high. The methods' agreement is therefore also counted without it. A value “on a cluster” is a hybrid's on the slab, corrected to the named method on a cluster that is cut from it, and so isn't independent of that hybrid's."}], "members": [{"member": "3C-SiC, at a surface Si atom", "note": "Its own record lists a doubt. The program warned of one of its states in HSE06-D3(BJ).", "r²SCAN+rVV10": 1.79, "HSE06-D3(BJ)": 1.87, "rev-vdW-DF2": 1.76, "RPBE": 1.28}, {"member": "diamond, at a surface C atom", "r²SCAN+rVV10": 0.24, "CCSD(T) on a cluster": 0.43, "HSE06-D3(BJ)": 0.24, "rev-vdW-DF2": 0.23, "RPBE": 0.23, "ωB97M-V on a cluster": 0.41}], "agreement": {"margin": 0.03, "all methods but RPBE and CCSD(T) on a cluster and ωB97M-V on a cluster": {"on_each_member's_sign": {"agree": 2, "disagree": 0}, "on_each_pair's_order": {"agree": 1, "disagree": 0}}, "all methods": {"on_each_member's_sign": {"agree": 2, "disagree": 0}, "on_each_pair's_order": {"agree": 1, "disagree": 0}}, "HSE06-D3(BJ) against r²SCAN+rVV10": {"on_each_member's_sign": {"agree": 2, "disagree": 0}, "on_each_pair's_order": {"agree": 1, "disagree": 0}, "mean_difference": 0.04, "mean_absolute_difference_as_percent_of_the_mean_size": 3.9, "mean_absolute_difference_in_changes_between_members_as_percent_of_their_mean_size": 5.2}, "rev-vdW-DF2 against r²SCAN+rVV10": {"on_each_member's_sign": {"agree": 2, "disagree": 0}, "on_each_pair's_order": {"agree": 1, "disagree": 0}, "mean_difference": -0.02, "mean_absolute_difference_as_percent_of_the_mean_size": 2.0, "mean_absolute_difference_in_changes_between_members_as_percent_of_their_mean_size": 1.3}, "RPBE against r²SCAN+rVV10": {"on_each_member's_sign": {"agree": 2, "disagree": 0}, "on_each_pair's_order": {"agree": 1, "disagree": 0}, "mean_difference": -0.26, "mean_absolute_difference_as_percent_of_the_mean_size": 25.6, "mean_absolute_difference_in_changes_between_members_as_percent_of_their_mean_size": 32.3}}}, {"quantity": "the saddle's energy from the gas, in eV", "methods_and_checks": [{"for": ["3C-SiC, at a surface Si atom"], "about": "Plane-wave PAW DFT on slabs in the DFT code, with no zero-point terms. A learned potential proposed the structures, r²SCAN+rVV10 converged them, and any other method is a single point on those. This sort of step missed our check against measurements. Against 3 measured activation energies for an H atom to take hydrogen from silicon or diamond, with zero-point terms added and the lowest of our mechanisms for each, r²SCAN+rVV10 was off by 0.15 eV on average (131% of their mean size), and too low in each. Most of that error is diamond's, as silicon has almost no barrier. RPBE has no dispersion term, so can put a state that dispersion binds, as it does a large adsorbed molecule, far too high. The methods' agreement is therefore also counted without it."}, {"for": ["diamond, at a surface C atom"], "about": "Plane-wave PAW DFT on slabs in the DFT code, with no zero-point terms. A learned potential proposed the structures, r²SCAN+rVV10 converged them, and any other method is a single point on those. This sort of step missed our check against measurements. Against 3 measured activation energies for an H atom to take hydrogen from silicon or diamond, with zero-point terms added and the lowest of our mechanisms for each, r²SCAN+rVV10 was off by 0.15 eV on average (131% of their mean size), and too low in each. Most of that error is diamond's, as silicon has almost no barrier. RPBE has no dispersion term, so can put a state that dispersion binds, as it does a large adsorbed molecule, far too high. The methods' agreement is therefore also counted without it. A value “on a cluster” is a hybrid's on the slab, corrected to the named method on a cluster that is cut from it, and so isn't independent of that hybrid's."}], "members": [{"member": "3C-SiC, at a surface Si atom", "note": "Its own record lists a doubt.", "r²SCAN+rVV10": -0.09, "HSE06-D3(BJ)": -0.08, "rev-vdW-DF2": -0.19, "RPBE": 0.06}, {"member": "diamond, at a surface C atom", "r²SCAN+rVV10": 0.01, "CCSD(T) on a cluster": 0.32, "HSE06-D3(BJ)": 0.1, "rev-vdW-DF2": -0.13, "RPBE": 0.23, "ωB97M-V on a cluster": 0.29}], "agreement": {"margin": 0.03, "all methods but RPBE and CCSD(T) on a cluster and ωB97M-V on a cluster": {"on_each_member's_sign": {"agree": 1, "disagree": 1}, "on_each_pair's_order": {"agree": 1, "disagree": 0}}, "all methods": {"on_each_member's_sign": {"agree": 0, "disagree": 2}, "on_each_pair's_order": {"agree": 1, "disagree": 0}}, "HSE06-D3(BJ) against r²SCAN+rVV10": {"on_each_member's_sign": {"agree": 1, "disagree": 0, "too_close_to_tell": 1}, "on_each_pair's_order": {"agree": 1, "disagree": 0}, "mean_difference": 0.05, "mean_absolute_difference_as_percent_of_the_mean_size": 100.0, "mean_absolute_difference_in_changes_between_members_as_percent_of_their_mean_size": 80.0}, "rev-vdW-DF2 against r²SCAN+rVV10": {"on_each_member's_sign": {"agree": 1, "disagree": 0, "too_close_to_tell": 1}, "on_each_pair's_order": {"agree": 1, "disagree": 0}, "mean_difference": -0.12, "mean_absolute_difference_as_percent_of_the_mean_size": 240.0, "mean_absolute_difference_in_changes_between_members_as_percent_of_their_mean_size": 40.0}, "RPBE against r²SCAN+rVV10": {"on_each_member's_sign": {"agree": 0, "disagree": 1, "too_close_to_tell": 1}, "on_each_pair's_order": {"agree": 1, "disagree": 0}, "mean_difference": 0.185, "mean_absolute_difference_as_percent_of_the_mean_size": 370.0, "mean_absolute_difference_in_changes_between_members_as_percent_of_their_mean_size": 70.0}}}, {"quantity": "the adsorption energy, in eV", "methods_and_checks": [{"for": ["3C-SiC, at a surface Si atom"], "about": "Plane-wave PAW DFT on slabs in the DFT code, with no zero-point terms. A learned potential proposed the structures, r²SCAN+rVV10 converged them, and any other method is a single point on those. This sort of step missed our check against measurements. Against 3 measured activation energies for an H atom to take hydrogen from silicon or diamond, with zero-point terms added and the lowest of our mechanisms for each, r²SCAN+rVV10 was off by 0.15 eV on average (131% of their mean size), and too low in each. Most of that error is diamond's, as silicon has almost no barrier. RPBE has no dispersion term, so can put a state that dispersion binds, as it does a large adsorbed molecule, far too high. The methods' agreement is therefore also counted without it."}, {"for": ["diamond, at a surface C atom"], "about": "Plane-wave PAW DFT on slabs in the DFT code, with no zero-point terms. A learned potential proposed the structures, r²SCAN+rVV10 converged them, and any other method is a single point on those. This sort of step missed our check against measurements. Against 3 measured activation energies for an H atom to take hydrogen from silicon or diamond, with zero-point terms added and the lowest of our mechanisms for each, r²SCAN+rVV10 was off by 0.15 eV on average (131% of their mean size), and too low in each. Most of that error is diamond's, as silicon has almost no barrier. RPBE has no dispersion term, so can put a state that dispersion binds, as it does a large adsorbed molecule, far too high. The methods' agreement is therefore also counted without it. A value “on a cluster” is a hybrid's on the slab, corrected to the named method on a cluster that is cut from it, and so isn't independent of that hybrid's."}], "members": [{"member": "3C-SiC, at a surface Si atom", "note": "Its own record lists a doubt. In its adsorbed state the surface is already a radical, so the gas has begun to react. The program warned of one of its states in HSE06-D3(BJ).", "r²SCAN+rVV10": -1.88, "HSE06-D3(BJ)": -1.96, "rev-vdW-DF2": -1.96, "RPBE": -1.22}, {"member": "diamond, at a surface C atom", "r²SCAN+rVV10": -0.16, "CCSD(T) on a cluster": -0.11, "HSE06-D3(BJ)": -0.14, "rev-vdW-DF2": -0.18, "RPBE": 0.03, "ωB97M-V on a cluster": -0.12}], "agreement": {"margin": 0.03, "all methods but RPBE and CCSD(T) on a cluster and ωB97M-V on a cluster": {"on_each_member's_sign": {"agree": 2, "disagree": 0}, "on_each_pair's_order": {"agree": 1, "disagree": 0}}, "all methods": {"on_each_member's_sign": {"agree": 1, "disagree": 0, "too_close_to_tell": 1}, "on_each_pair's_order": {"agree": 1, "disagree": 0}}, "HSE06-D3(BJ) against r²SCAN+rVV10": {"on_each_member's_sign": {"agree": 2, "disagree": 0}, "on_each_pair's_order": {"agree": 1, "disagree": 0}, "mean_difference": -0.03, "mean_absolute_difference_as_percent_of_the_mean_size": 4.9, "mean_absolute_difference_in_changes_between_members_as_percent_of_their_mean_size": 5.8}, "rev-vdW-DF2 against r²SCAN+rVV10": {"on_each_member's_sign": {"agree": 2, "disagree": 0}, "on_each_pair's_order": {"agree": 1, "disagree": 0}, "mean_difference": -0.05, "mean_absolute_difference_as_percent_of_the_mean_size": 4.9, "mean_absolute_difference_in_changes_between_members_as_percent_of_their_mean_size": 3.5}, "RPBE against r²SCAN+rVV10": {"on_each_member's_sign": {"agree": 1, "disagree": 0, "too_close_to_tell": 1}, "on_each_pair's_order": {"agree": 1, "disagree": 0}, "mean_difference": 0.425, "mean_absolute_difference_as_percent_of_the_mean_size": 41.7, "mean_absolute_difference_in_changes_between_members_as_percent_of_their_mean_size": 27.3}}}, {"quantity": "the reaction energy, in eV", "methods_and_checks": [{"for": ["3C-SiC, at a surface Si atom"], "about": "Plane-wave PAW DFT on slabs in the DFT code, with no zero-point terms. A learned potential proposed the structures, r²SCAN+rVV10 converged them, and any other method is a single point on those. This sort of step missed our check against measurements. Against 3 measured activation energies for an H atom to take hydrogen from silicon or diamond, with zero-point terms added and the lowest of our mechanisms for each, r²SCAN+rVV10 was off by 0.15 eV on average (131% of their mean size), and too low in each. Most of that error is diamond's, as silicon has almost no barrier. RPBE has no dispersion term, so can put a state that dispersion binds, as it does a large adsorbed molecule, far too high. The methods' agreement is therefore also counted without it."}, {"for": ["diamond, at a surface C atom"], "about": "Plane-wave PAW DFT on slabs in the DFT code, with no zero-point terms. A learned potential proposed the structures, r²SCAN+rVV10 converged them, and any other method is a single point on those. This sort of step missed our check against measurements. Against 3 measured activation energies for an H atom to take hydrogen from silicon or diamond, with zero-point terms added and the lowest of our mechanisms for each, r²SCAN+rVV10 was off by 0.15 eV on average (131% of their mean size), and too low in each. Most of that error is diamond's, as silicon has almost no barrier. RPBE has no dispersion term, so can put a state that dispersion binds, as it does a large adsorbed molecule, far too high. The methods' agreement is therefore also counted without it. A value “on a cluster” is a hybrid's on the slab, corrected to the named method on a cluster that is cut from it, and so isn't independent of that hybrid's."}], "members": [{"member": "3C-SiC, at a surface Si atom", "note": "Its own record lists a doubt.", "r²SCAN+rVV10": -1.08, "HSE06-D3(BJ)": -1.08, "rev-vdW-DF2": -1.23, "RPBE": -1.22}, {"member": "diamond, at a surface C atom", "r²SCAN+rVV10": -0.24, "CCSD(T) on a cluster": -0.13, "HSE06-D3(BJ)": -0.22, "rev-vdW-DF2": -0.28, "RPBE": -0.32, "ωB97M-V on a cluster": -0.16}], "agreement": {"margin": 0.03, "all methods but RPBE and CCSD(T) on a cluster and ωB97M-V on a cluster": {"on_each_member's_sign": {"agree": 2, "disagree": 0}, "on_each_pair's_order": {"agree": 1, "disagree": 0}}, "all methods": {"on_each_member's_sign": {"agree": 2, "disagree": 0}, "on_each_pair's_order": {"agree": 1, "disagree": 0}}, "HSE06-D3(BJ) against r²SCAN+rVV10": {"on_each_member's_sign": {"agree": 2, "disagree": 0}, "on_each_pair's_order": {"agree": 1, "disagree": 0}, "mean_difference": 0.01, "mean_absolute_difference_as_percent_of_the_mean_size": 1.5, "mean_absolute_difference_in_changes_between_members_as_percent_of_their_mean_size": 2.4}, "rev-vdW-DF2 against r²SCAN+rVV10": {"on_each_member's_sign": {"agree": 2, "disagree": 0}, "on_each_pair's_order": {"agree": 1, "disagree": 0}, "mean_difference": -0.095, "mean_absolute_difference_as_percent_of_the_mean_size": 14.4, "mean_absolute_difference_in_changes_between_members_as_percent_of_their_mean_size": 13.1}, "RPBE against r²SCAN+rVV10": {"on_each_member's_sign": {"agree": 2, "disagree": 0}, "on_each_pair's_order": {"agree": 1, "disagree": 0}, "mean_difference": -0.11, "mean_absolute_difference_as_percent_of_the_mean_size": 16.7, "mean_absolute_difference_in_changes_between_members_as_percent_of_their_mean_size": 7.1}}}]}